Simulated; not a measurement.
{"material": "amorphous SiO₂/largely crystalline HfO₂ with an oxide layer of 75% Ti and 25% Ce", "family": "dipole layers between amorphous silica and largely crystalline hafnia", "design": {"dopant": "Ti", "codopant": "Ce", "share": 25}, "added_cations_1e14_per_cm2": {"Ce": 1.81, "Ti": 5.44}, "method": "Learned potentials made this structure. NEP89 quenched the two films, and PET-MAD relaxed them, and then, with every mass set to 25 u, melted the middle of the stack at 5000 K, held it at 3200 K for 4.5 ps, cooled it to 1400 K in 9 ps and then to 100 K, and relaxed it. r²SCAN at 500 eV (PAW, Γ point, dipole correction) then relaxed it for up to 12 steps, towards 0.12 eV/Å. Atoms tagged 0 stayed where the potentials put them, and those tagged 2 moved as one body. The undoped stacks' and crystalline oxides' values were calculated beforehand in the DFT code, with the same PAW files. A threshold shift is the vacuum step of a blank, which is the same stack with a layer of HfO₂, less this stack's.", "check_against_measurements": "This method missed its check: for six elements, differences between mean shifts were 0.32 V off, where 0.25 was allowed and predicting no change gives 0.44. That supports a large change's direction, and not its size. The other quantities are unchecked. No measured shift was compared for Ce. Measured with Ti alone, in other stacks: about +0.25 V for 1 nm of its oxide (Maeng et al., Applied Physics Letters 96, 082905, 2010).", "limits": "There is no silicon channel, gate metal or fixed charge, and the layer was put at the interface by hand. The potentials have no explicit long-range electrostatics. PET-MAD's energies favour large dipoles more than r²SCAN's do, so it probably exaggerates differences between layers. The slab's free faces can set its gap. The melt's height is fixed by an assumed volume for each oxide, which the added thickness mostly repeats.", "note": "This is one small glass. Its step scatters from glass to glass by 0.6 to 1.2 V, depending on the layer, so only the mean of many is a prediction. A state's shares are as the DFT code divides it among the atoms, and another division would give other shares.", "zero_of_the_shifts": "The blank only adds HfO₂ to HfO₂, which should shift nothing, yet its vacuum step lies 0.26 ± 0.05 V from that of the stack with no layer, for an unknown cause. So the zero of these shifts is unsure by about that much, and those from the blank were mostly more negative than the measured ones.", "threshold_shift_of_all_cells_V": {"mean": -0.278, "standard_error": 0.061, "cells": 122, "mean_from_the_stack_with_no_layer": -0.015}, "r2SCAN": {"vacuum_step_hafnia_less_silica_eV": -1.341, "slab_gap_eV": 1.568, "highest_filled_state_shares": {"O": 0.95, "Si": 0.0, "Hf": 0.04, "Ti": 0.01, "Ce": 0.0}, "lowest_empty_state_shares": {"O": 0.03, "Si": 0.0, "Hf": 0.0, "Ti": 0.0, "Ce": 0.97}, "threshold_shift_V": 0.457, "largest_force_left_eV_per_angstrom": 0.096, "dopants": {"Ce": {"effective_coordination_number": 4.0, "oxygen_bond_angstrom": 2.168, "share_of_its_oxygens_on_Si": 0.25, "share_of_its_oxygens_on_Hf": 0.62}, "Ti": {"effective_coordination_number": 4.32, "oxygen_bond_angstrom": 1.861, "share_of_its_oxygens_on_Si": 0.25, "share_of_its_oxygens_on_Hf": 0.71}}, "Si_O_Si_bridges": 40, "oxygens_on_one_Si": 16, "O_O_bonds": 0}, "structure_from_the_learned_potentials": {"cell_angstrom": [10.5, 10.5, 29.0], "elements": "O Si O O O O Si O O O Si O O Si O O Si Si Si O O Si O O O Si Si O Si O O O Si O O Si Si O O Si O Si O Si O O O O Si Si O O Si O O Si O O Si O O O O O O O Si O O O Si O O O Hf O O O O O Hf O O Hf O O Hf O O O Hf O O O Hf O O O Hf O Hf O O O O O O O O O O O Hf O O Hf Hf Hf O O Hf O O Hf Hf Hf Hf Hf Hf Hf O O O Hf Hf Hf O O O O O O Hf O O O Ti O O O O O O Ce Ti O O Ti O Ce O O O Ti Ti O O Ti", "tags": "010010001011001101110100101100110100100110001000000100100001011101101111112212221112112212212112212111222112122222112122222121222111111121111212111111111111111111111111", "positions_angstrom": [[7.891, 5.193, 6.318], [9.313, 1.958, 10.425], [6.822, 0.282, 8.047], [1.609, 0.13, 7.998], [1.898, 1.312, 10.248], [0.536, 1.276, 5.876], [8.693, 3.921, 6.982], [8.406, 7.182, 8.019], [5.195, 6.505, 9.66], [0.491, 7.145, 7.911], [8.863, 4.762, 10.068], [7.814, 1.789, 9.857], [2.058, 3.404, 5.368], [9.74, 7.282, 8.957], [9.761, 6.126, 10.104], [7.09, 8.95, 9.918], [4.563, 2.6, 8.256], [2.472, 8.002, 11.5], [8.722, 9.536, 15.4], [7.373, 5.137, 10.513], [5.439, 8.671, 7.751], [7.137, 8.675, 11.513], [3.94, 5.146, 5.229], [1.858, 6.798, 5.638], [7.246, 4.27, 16.232], [4.308, 0.776, 5.927], [6.067, 5.964, 10.938], [3.786, 8.807, 12.018], [6.03, 9.64, 8.901], [7.02, 7.79, 5.845], [5.857, 6.414, 16.238], [8.501, 3.797, 18.192], [7.302, 1.797, 8.313], [9.888, 8.752, 9.644], [4.41, 7.724, 5.483], [0.564, 7.515, 6.315], [4.597, 5.4, 16.017], [9.622, 7.086, 5.687], [4.414, 2.258, 5.179], [3.145, 1.999, 11.006], [8.632, 8.722, 12.066], [1.221, 1.483, 8.8], [6.127, 2.892, 8.354], [3.434, 6.524, 5.965], [10.075, 5.808, 16.35], [3.928, 3.719, 7.302], [5.436, 10.142, 5.57], [4.317, 1.161, 7.519], [8.194, 6.815, 6.438], [3.628, 3.622, 5.713], [8.135, 2.38, 7.029], [8.264, 10.414, 14.125], [0.884, 2.815, 6.297], [3.536, 6.479, 7.575], [10.149, 1.597, 9.085], [1.424, 10.497, 6.376], [8.848, 4.271, 8.542], [2.868, 0.084, 5.639], [5.616, 8.594, 6.134], [9.701, 0.81, 11.486], [0.703, 9.109, 6.057], [6.49, 7.254, 11.838], [2.598, 3.111, 12.017], [4.829, 10.114, 9.877], [10.112, 3.799, 6.208], [4.039, 2.583, 9.785], [3.613, 6.481, 9.187], [1.507, 2.741, 7.813], [2.978, 5.181, 9.932], [2.342, 6.644, 12.374], [4.625, 10.045, 11.48], [2.789, 7.715, 9.91], [2.737, 8.672, 19.825], [4.914, 10.488, 14.983], [10.018, 0.682, 22.292], [8.27, 10.066, 22.005], [8.138, 6.422, 18.011], [6.518, 9.744, 23.817], [8.269, 7.343, 21.813], [8.266, 2.093, 21.805], [1.347, 2.756, 19.776], [9.928, 2.294, 16.081], [10.162, 10.018, 16.018], [4.767, 8.597, 23.394], [10.004, 6.263, 20.066], [6.298, 8.603, 19.816], [1.267, 8.598, 23.398], [1.266, 4.82, 22.007], [4.842, 1.025, 17.872], [4.767, 10.067, 22.002], [8.267, 3.344, 23.391], [6.882, 5.997, 20.163], [8.268, 4.818, 22.005], [3.306, 3.466, 19.523], [8.252, 7.605, 19.73], [3.018, 2.051, 23.761], [3.022, 7.303, 23.77], [7.553, 5.043, 13.824], [6.517, 5.932, 22.296], [10.032, 3.574, 20.007], [1.289, 10.237, 19.419], [6.543, 0.869, 20.107], [4.765, 4.819, 22.006], [6.514, 7.304, 23.765], [6.516, 2.052, 23.759], [2.837, 0.959, 20.162], [4.756, 4.535, 14.65], [4.764, 7.344, 21.81], [4.705, 4.371, 17.349], [4.765, 2.093, 21.805], [10.014, 2.05, 23.764], [1.267, 10.068, 22.004], [3.017, 0.682, 22.29], [1.264, 7.346, 21.815], [1.008, 1.51, 18.273], [8.386, 2.303, 19.712], [8.269, 8.596, 23.396], [3.678, 10.256, 16.482], [3.016, 9.744, 23.818], [1.264, 2.095, 21.808], [4.766, 3.344, 23.391], [10.019, 9.743, 23.821], [10.015, 7.301, 23.773], [6.703, 10.061, 18.239], [10.017, 5.934, 22.299], [6.452, 0.704, 14.044], [1.266, 3.346, 23.393], [6.519, 0.681, 22.29], [3.016, 5.934, 22.298], [4.81, 2.05, 19.566], [10.086, 0.943, 20.204], [1.272, 4.149, 18.197], [4.76, 6.408, 18.778], [10.041, 5.156, 18.326], [6.47, 5.134, 18.38], [3.02, 5.199, 18.35], [6.516, 4.492, 23.819], [8.401, 9.266, 18.752], [6.145, 9.875, 12.175], [2.684, 6.008, 20.208], [0.08, 8.708, 19.824], [10.016, 4.491, 23.821], [3.209, 4.948, 11.847], [3.015, 4.492, 23.821], [9.501, 3.512, 10.914], [3.094, 5.967, 16.312], [6.439, 3.747, 14.351], [3.965, 0.932, 11.909], [1.174, 8.933, 11.777], [1.745, 9.749, 17.528], [6.985, 2.061, 15.411], [2.32, 1.143, 15.786], [5.134, 5.05, 11.869], [8.045, 6.285, 15.551], [0.737, 0.98, 16.513], [4.742, 9.017, 17.89], [2.721, 8.682, 15.405], [4.597, 8.058, 19.482], [9.22, 8.026, 14.969], [1.188, 7.718, 16.09], [7.961, 1.327, 17.948], [6.354, 3.369, 19.43], [6.205, 2.435, 13.099], [10.049, 9.514, 11.268], [1.335, 7.373, 19.882], [1.33, 6.71, 18.128], [7.396, 9.504, 16.352], [8.253, 2.621, 16.643]]}, "structure_after_r2SCAN": {"cell_angstrom": [10.5, 10.5, 29.0], "elements": "O Si O O O O Si O O O Si O O Si O O Si Si Si O O Si O O O Si Si O Si O O O Si O O Si Si O O Si O Si O Si O O O O Si Si O O Si O O Si O O Si O O O O O O O Si O O O Si O O O Hf O O O O O Hf O O Hf O O Hf O O O Hf O O O Hf O O O Hf O Hf O O O O O O O O O O O Hf O O Hf Hf Hf O O Hf O O Hf Hf Hf Hf Hf Hf Hf O O O Hf Hf Hf O O O O O O Hf O O O Ti O O O O O O Ce Ti O O Ti O Ce O O O Ti Ti O O Ti", "tags": "010010001011001101110100101100110100100110001000000100100001011101101111112212221112112212212112212111222112122222112122222121222111111121111212111111111111111111111111", "positions_angstrom": [[7.891, 5.193, 6.318], [9.318, 1.978, 10.405], [6.822, 0.282, 8.047], [1.609, 0.13, 7.998], [1.87, 1.368, 10.257], [0.536, 1.276, 5.876], [8.693, 3.921, 6.982], [8.406, 7.182, 8.019], [5.193, 6.586, 9.665], [0.491, 7.145, 7.911], [8.873, 4.784, 10.058], [7.814, 1.792, 9.855], [2.058, 3.404, 5.368], [9.74, 7.282, 8.957], [9.796, 6.131, 10.101], [7.091, 8.982, 9.934], [4.563, 2.6, 8.256], [2.411, 7.987, 11.451], [8.374, 10.087, 15.128], [7.391, 5.228, 10.459], [5.439, 8.671, 7.751], [7.101, 8.751, 11.533], [3.94, 5.146, 5.229], [1.858, 6.798, 5.638], [6.772, 4.756, 16.012], [4.308, 0.776, 5.927], [6.085, 6.032, 10.911], [3.739, 8.775, 11.963], [6.03, 9.64, 8.901], [7.02, 7.79, 5.845], [5.432, 6.89, 15.649], [8.159, 4.236, 17.864], [7.302, 1.797, 8.313], [9.851, 8.761, 9.625], [4.41, 7.724, 5.483], [0.564, 7.515, 6.315], [4.154, 5.883, 15.573], [9.622, 7.086, 5.687], [4.414, 2.258, 5.179], [3.132, 2.043, 11.002], [8.598, 8.79, 12.089], [1.221, 1.483, 8.8], [6.127, 2.892, 8.354], [3.434, 6.524, 5.965], [9.662, 6.202, 16.013], [3.928, 3.719, 7.302], [5.436, 10.142, 5.57], [4.317, 1.161, 7.519], [8.194, 6.815, 6.438], [3.628, 3.622, 5.713], [8.135, 2.38, 7.029], [8.081, 10.889, 13.764], [0.884, 2.815, 6.297], [3.536, 6.479, 7.575], [10.141, 1.612, 9.055], [1.424, 10.497, 6.376], [8.848, 4.271, 8.542], [2.868, 0.084, 5.639], [5.616, 8.594, 6.134], [9.741, 0.838, 11.458], [0.703, 9.109, 6.057], [6.478, 7.311, 11.855], [2.626, 3.154, 12.027], [4.805, 10.103, 9.85], [10.112, 3.799, 6.208], [4.039, 2.577, 9.776], [3.6, 6.464, 9.212], [1.507, 2.741, 7.813], [3.082, 5.203, 10.084], [2.257, 6.658, 12.345], [4.557, 10.032, 11.444], [2.717, 7.707, 9.863], [2.322, 9.188, 19.5], [4.498, 10.854, 14.704], [9.597, 1.194, 21.946], [7.85, 10.578, 21.659], [7.727, 6.825, 17.662], [6.098, 10.256, 23.47], [7.848, 7.854, 21.467], [7.845, 2.604, 21.459], [0.997, 3.297, 19.439], [9.522, 2.819, 15.731], [9.798, 10.542, 15.788], [4.347, 9.108, 23.048], [9.592, 6.774, 19.725], [5.892, 9.136, 19.525], [0.846, 9.11, 23.051], [0.846, 5.331, 21.661], [4.417, 1.543, 17.533], [4.346, 10.578, 21.656], [7.846, 3.855, 23.045], [6.451, 6.505, 19.809], [7.848, 5.329, 21.659], [2.947, 4.009, 19.149], [7.806, 8.05, 19.358], [2.598, 2.563, 23.415], [2.602, 7.814, 23.424], [7.394, 5.117, 13.548], [6.097, 6.443, 21.95], [9.666, 4.075, 19.696], [0.872, 10.753, 19.086], [6.133, 1.356, 19.748], [4.345, 5.33, 21.66], [6.094, 7.815, 23.418], [6.096, 2.563, 23.413], [2.423, 1.499, 19.815], [4.231, 4.942, 14.213], [4.343, 7.855, 21.464], [4.288, 4.901, 16.934], [4.345, 2.604, 21.459], [9.593, 2.562, 23.418], [0.846, 10.579, 21.658], [2.596, 1.194, 21.944], [0.844, 7.857, 21.469], [0.578, 2.036, 17.958], [8.04, 2.785, 19.387], [7.848, 9.107, 23.05], [3.263, 10.782, 16.18], [2.596, 10.256, 23.471], [0.843, 2.606, 21.461], [4.345, 3.855, 23.045], [9.598, 10.254, 23.474], [9.594, 7.812, 23.427], [6.272, 10.588, 17.93], [9.596, 6.445, 21.953], [6.169, 0.982, 13.922], [0.845, 3.857, 23.047], [6.099, 1.192, 21.943], [2.596, 6.445, 21.952], [4.398, 2.561, 19.234], [9.631, 1.415, 19.855], [0.889, 4.659, 17.859], [4.373, 6.928, 18.387], [9.639, 5.633, 17.997], [6.04, 5.587, 18.022], [2.618, 5.738, 17.964], [6.096, 5.003, 23.473], [7.912, 9.568, 18.141], [6.06, 9.908, 12.172], [2.285, 6.537, 19.843], [-0.34, 9.22, 19.425], [9.596, 5.002, 23.475], [3.273, 4.985, 12.073], [2.595, 5.003, 23.475], [9.481, 3.529, 10.91], [2.672, 6.477, 15.934], [6.034, 4.051, 13.892], [3.891, 0.909, 11.878], [1.128, 8.94, 11.755], [1.375, 10.27, 17.217], [6.549, 2.562, 15.116], [1.946, 1.7, 15.482], [5.218, 5.068, 11.857], [7.674, 6.614, 15.191], [0.348, 1.556, 16.186], [4.36, 9.537, 17.589], [2.253, 9.198, 15.091], [4.203, 8.554, 19.171], [8.779, 8.515, 14.913], [0.716, 8.291, 15.796], [7.577, 1.809, 17.635], [5.941, 3.864, 19.07], [5.879, 2.628, 12.792], [10.019, 9.543, 11.234], [0.916, 7.884, 19.547], [0.912, 7.221, 17.779], [6.916, 10.34, 15.861], [7.849, 3.112, 16.33]]}, "run_times": ["melt and quench of 2 cells with the learned potential PET-MAD, 64 runs (168 atoms): 2,931 to 5,860 s each on 4 vCPUs (AMD EPYC).", "r²SCAN relaxation, 128 runs (168 atoms): 215 to 11,271 s each on 16 vCPUs (AMD EPYC, Intel Xeon).", "HSE06 single point, 4 runs (168 atoms): 455 to 694 s each on 16 vCPUs (AMD EPYC)."]}